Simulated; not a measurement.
{"formula": "GdFe2", "space_group": "Fd-3m", "property": "relaxed structure and ground state", "method": {"name": "RPBE", "program": "dft", "in_general": "The crystal is relaxed with density functional theory in a plane-wave PAW code, using RPBE, a GGA functional, with spin. DFT starts from a learned potential's guess (PET-MAD or PET-OMat) where that lies near the starting structure, and from the starting structure too where the guess goes far. A few collinear magnetic orders are tried wherever a moment survives, and the relaxation keeps the starting symmetry unless such an order lowers it. All this is at 0 K, for perfectly ordered crystals, without zero-point energy, spin–orbit coupling, a Hubbard U or long-range dispersion forces."}, "structure": {"origin_choice": 2, "cell": {"a": 7.426}, "sites": [["Gd", "8a", 0.125, 0.125, 0.125], ["Fe", "16d", 0.5, 0.5, 0.5]], "relaxed_in": "RPBE", "starting_structure": "a calculated one from the Materials Project", "before_relaxation": {"space_group": "Fd-3m", "origin_choice": 2, "cell": {"a": 7.38}, "sites": [["Gd", "8a", 0.125, 0.125, 0.125], ["Fe", "16d", 0.5, 0.5, 0.5]]}}, "values": {"volume_Å3_per_atom": 17.06, "density_g_per_cm3": 8.72, "formation_energy_eV_per_atom": -0.062, "band_gap_eV": 0.0, "magnetic_order": "ferrimagnetic", "net_spin_moment_μB_per_formula_unit": 3.38, "largest_atomic_spin_moment_μB": 7.4}, "notes_on_the_results": {"notes": ["Relaxed GdFe₂: space group Fd-3m, 6 atoms in the primitive cell, 17.06 Å³ per atom, 8.72 g/cm³", "Neighbours: Gd has 12 Fe at 3.08 Å and 4 Gd at 3.22 Å. Fe has 6 Fe at 2.63 Å and 6 Gd at 3.08 Å [icosahedron].", "Formation energy: −0.062 eV per atom, from ferromagnetic hcp Gd (space group P6_3/mmc) and ferromagnetic bcc Fe (space group Im-3m).", "Magnetism: ferrimagnetic, with a net moment of 3.38 μB per formula unit (μ₀M = 0.770 T). Spins are parallel out to 2.63 Å, and opposed in all of the Fe–Gd pairs at 3.08 Å and in none of the Gd–Gd pairs at 3.22 Å. The moments within atomic spheres, whose radii are about 0.4 of each atom's shortest bond and so grow with it, are Gd 7.40, Fe −2.33 μB.", "This is the lowest state found from 18 collinear starts. On the structure relaxed from parallel spins, rougher runs with fewer k-points give the states these energies in meV per Gd or Fe atom, by the share of pairs that are opposed: this order (none of Fe–Fe at 2.62 Å, none of Gd–Gd at 3.21 Å and all of Fe–Gd at 3.07 Å), −98; none of Fe–Fe at 2.62 Å, all of Gd–Gd at 3.21 Å and half of Fe–Gd at 3.07 Å, −45; 1/4 of Fe–Fe at 2.62 Å, 3/4 of Gd–Gd at 3.21 Å and 5/8 of Fe–Gd at 3.07 Å, −6.9; parallel, 0. With each relaxed and with the full k-points, this state lies 100 meV per Gd or Fe atom below parallel spins. The list leaves out further states, from +18.9 up.", "Band gap (RPBE): none, so it is a metal. The density of states at the Fermi level, averaged over about 0.1 eV, is 1.14 per eV per atom. Its spin polarisation is 53%, in favour of the majority spin."]}, "run_times": {"this_calculation": ["RPBE single point, 19 runs (spin-polarised): from 4 s (6 atoms, 7×7×7 k-mesh, light settings) to 39 s (12 atoms, 256 k-points, light settings) on 4 vCPUs (AMD EPYC), summing to 3.2 min.", "RPBE single point, 2 runs (12 atoms, 216 k-points, spin-polarised, light settings): 17 to 18 s each on 16 vCPUs (Intel Xeon).", "RPBE relaxation, 3 runs (6 atoms, spin-polarised): from 6 s (7×7×7 k-mesh, 4 steps) to 17 s (432 k-points, 6 steps) on 4 vCPUs (AMD EPYC), summing to 31 s.", "RPBE relaxation (12 atoms, 245 k-points, spin-polarised, 6 steps): 65 s on 16 vCPUs (Intel Xeon).", "RPBE single point, 4 runs (6 atoms, 7×7×7 k-mesh, spin-polarised, light settings): 35 s to 3.7 min each on 4 vCPUs (AMD EPYC), summing to 7.0 min.", "RPBE single point with band energies (6 atoms, 1,024 k-points, bands at 83 k-points, spin-polarised): 10 s on 4 vCPUs (AMD EPYC).", "Together these used 70 vCPU-minutes."]}}